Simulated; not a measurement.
{"formula": "LiBa4Bi3O12", "space_group": "Im-3m", "property": "effective masses", "method": {"name": "r²SCAN without spin–orbit coupling or phonons, as the bare bands' conductivity masses, averaged over each edge's carriers at 300 K", "program": "The DFT code and BoltzTraP2 26.3.1"}, "notes": ["The distance to the next band is the least at one k-point, among the states within 0.1 eV of the edge.", "The calculated cell is nearly 4 copies of a smaller one. That folds the bands, so the next band can be the same one, brought from another wavevector."], "caution": "Some of these results are doubtful; see the notes after them.", "structure": {"cell": {"a": 8.501}, "sites": [["Li", "2a", 0, 0, 0], ["Ba", "8c", 0.25, 0.25, 0.25], ["Bi", "6b", 0, 0.5, 0.5], ["O", "12d", 0.25, 0, 0.5], ["O", "12e", 0.2627, 0, 0]], "relaxed_in": "r²SCAN", "starting_structure": "a calculated one from the Materials Project"}, "values": {"electron_mass_mₑ": 0.34, "electron_density_of_states_mass_mₑ": 0.33, "effective_density_of_conduction_states_at_300_K_per_cm3": 4.7e+18, "distance_to_the_next_conduction_band_eV": 3.59, "hole_mass_mₑ": 2.7, "hole_density_of_states_mass_mₑ": 6.4, "effective_density_of_valence_states_at_300_K_per_cm3": 4e+20, "distance_to_the_next_valence_band_eV": 0.0}, "ground_state": {"method": "r²SCAN", "program": "dft", "energy_above_hull_meV_per_atom": 0, "magnetic_order": "none"}, "notes_on_the_results": {"notes": ["Three bands meet at the valence top, to within 5 meV.", "The gap of these bands, 0.98 eV, is well under HSE06's with spin–orbit coupling, 1.94, so their edges may be other states than the real ones, or have other shapes.", "The remaining notes are on the crystal's structure and ground state.", "At its size, the gap in r²SCAN is typically 20 to 40% too narrow, by our tests, and can be under half the real one."], "on_the_method": {"known_error": "These bands' gap is far from HSE06's, which our tests don't cover, and a light band's mass can then be off by a factor of two or more."}}, "run_times": {"this_property": ["r²SCAN single point with band energies, 2 runs (20 atoms, 5×5×5 k-mesh): 20 s (bands at 16 k-points) and 21 s (bands at 11 k-points) on 4 vCPUs (Intel Xeon).", "r²SCAN single point with band energies, 4 runs (20 atoms, 5×5×5 k-mesh): from 13 s (bands at 88 k-points) to 56 s (bands at 320 k-points) on 16 vCPUs (Intel Xeon), summing to 2.3 min.", "BoltzTraP2, band interpolation and Boltzmann transport (20 atoms, 9 bands, 271 irreducible k-points): 10 s on 4 vCPUs (AMD EPYC).", "Together these used 40 vCPU-minutes."]}}